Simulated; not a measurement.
{"formula": "HfZrPt6", "space_group": "P4/mmm", "property": "plasma frequency and Fermi velocity", "method": {"name": "r²SCAN", "program": "The DFT code and BoltzTraP2 26.3.1", "known_error": "In our tests on 28 metals, its plasma frequencies missed the measured ones by 13% in the median and were mostly too high, most of all in the magnets Fe and FeSn, at 1.7 and 2.6 times the measured."}, "notes": ["BoltzTraP2 interpolated the bands from 999 irreducible k-points. The sums over the Fermi surface are at 300 K, without spin–orbit coupling. The plasma frequency is Drude's, unscreened. All electrons are taken to have one mean free path λ, which isn't calculated. Correlations that make electrons heavier are left out."], "values": {"plasma_frequency_eV": 2.2, "rms_fermi_velocity_1e5_m_per_s": 7.14, "resistivity_times_mean_free_path_1e-16_ohm_m2": 80.5, "lowest_plasma_frequency_eV": 2.2, "highest_plasma_frequency_eV": 2.21, "resistivity_times_mean_free_path_along_best_axis_1e-16_ohm_m2": 80.4, "resistivity_times_mean_free_path_along_worst_axis_1e-16_ohm_m2": 80.7}, "structure": {"cell": {"a": 4.015, "c": 8.027}, "sites": [["Hf", "1a", 0, 0, 0], ["Zr", "1b", 0, 0, 0.5], ["Pt", "1c", 0.5, 0.5, 0], ["Pt", "1d", 0.5, 0.5, 0.5], ["Pt", "4i", 0, 0.5, 0.249]], "relaxed_in": "r²SCAN", "starting_structure": "a calculated one from the Alexandria database"}, "ground_state": {"method": "r²SCAN", "program": "dft", "energy_above_hull_meV_per_atom": 10, "magnetic_order": "none"}, "notes_on_the_results": {"notes": ["The plasma frequency is 2.20 eV in the ab plane and 2.21 along c, with a root mean square of 2.20. On their own k-mesh, these sums have 0.059 states per eV and atom at the Fermi level.", "The resistivity times λ is 80.4 × 10⁻¹⁶ Ω m² in the ab plane and 80.7 along c, with a harmonic mean of 80.5."]}, "run_times": {"this_property": ["r²SCAN single point with band energies, 2 runs (8 atoms, 384 k-points): 15 s (bands at 65 k-points) and 20 s (bands at 160 k-points) on 4 vCPUs (AMD EPYC).", "r²SCAN single point with band energies, 5 runs (8 atoms, 384 k-points): from 11 s (bands at 369 k-points) to 22 s (bands at 320 k-points) on 16 vCPUs, summing to 68 s.", "BoltzTraP2, band interpolation and Boltzmann transport, 4 runs (8 atoms, 3 bands): from 10 s (65 irreducible k-points) to 19 s (999 irreducible k-points) on 4 vCPUs (AMD EPYC), summing to 54 s.", "Together these used 24 vCPU-minutes."]}}